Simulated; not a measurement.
{"formula": "Na2Co2MnO6", "space_group": "C2/m", "property": "magnetocrystalline anisotropy and orbital moments", "method": {"name": "r²SCAN with spin–orbit coupling, in the projected form, by second variation", "program": "dft", "known_error": "On insulators with first-row d³ or high-spin d⁵ ions in our tests, it missed the measured anisotropy by up to 0.35 meV per magnetic atom. On eight of those in the DFT code, second variation missed by up to 0.13 meV, which was half of that crystal's measured value, and gave the wrong sign for one with a tiny anisotropy. r²SCAN has no unique form for spins that can tilt. On 60 random magnets with small cells, in the DFT code but with older PAW data and coarser k-meshes, the spin–orbit part in its multicollinear form, which we trust less, differed from the projected form's by a median of 21%, and had the other sign for 6. In the projected form, second variation came within 10% of self-consistent runs for 56 of the 58 of those that had both."}, "notes": ["These values belong to the calculated collinear order, which may well not be the real one, and another order would have others.", "The anisotropy is for 0 K, and includes the dipolar energy. We haven't tested the orbital moments against measurements.", "The remaining notes are on the crystal's structure and ground state.", "In our tests on oxides, the gap in r²SCAN with a U missed measured ones by 0.5 eV on average, and was about as often too wide as too narrow.", "r²SCAN+U can choose the wrong magnetic order, or give one to a crystal that really has none."], "caution": "Some of these results are doubtful; see the notes after them.", "structure": {"cell": {"a": 4.909, "b": 8.512, "c": 5.642, "beta": 107.43}, "sites": [["Na", "4g", 0, 0.1692, 0], ["Co", "4h", 0, 0.3341, 0.5], ["Mn", "2c", 0, 0, 0.5], ["O", "4i", 0.2651, 0, 0.314], ["O", "8j", 0.2278, 0.1671, 0.6849]], "relaxed_in": "r²SCAN+U (U = 2.3 eV on Co and 1.7 eV on Mn)", "starting_structure": "a guess, made by putting other elements into another crystal's structure, and relaxing or resizing it with learned potentials"}, "values": {"anisotropy_constant_MJ_per_m3": 0.034, "anisotropy_energy_meV_per_magnetic_atom": 0.024, "easy_axis": "[0.97 0 1]", "hard_axis": "b", "direction_is_clear_of_the_known_error": false, "spin_magnetisation_T": 0.31, "orbital_moments_μB": {"spins along [0.97 0 1]": {"Co": 0.003, "Mn": -0.013}, "spins along [1 0 −0.63]": {"Co": 0.0, "Mn": -0.012}}}, "ground_state": {"method": "r²SCAN+U", "program": "dft", "energy_above_hull_meV_per_atom": 0, "magnetic_order": "ferromagnetic", "kind_of_order_is_decided_in_this_method": false}, "notes_on_the_results": {"notes": ["Spin–orbit coupling is added to the collinear state by second variation. In r²SCAN the spin moments within atomic spheres are Mn 2.54 μB. This calculation leaves out the U, so its moments and gap differ from the ground state's. Without spin–orbit coupling, and on a rough k-mesh, the gap is about 1.8 eV.", "The easiest direction comes out as [0.97 0 1]. Spins along [1 0 −0.63] cost 0.0241 meV per magnetic atom more, and along b, the hardest, 0.0326. The barrier between the first two is K = 0.0344 MJ/m³, to within about 0.0001 from the k-points and their smearing. K is less than semilocal functionals usually miss by in an insulator, so which direction is easier isn't settled.", "In meV per magnetic atom, the energy along [1 0 −0.63] less that along [0.97 0 1] is made of +0.0298 from spin–orbit coupling in second variation and −0.0057 from the dipolar fields between the atoms (without a sample's shape). Half the change in each element's spin–orbit energy is Na −0.0001, Co +0.0068, Mn +0.0196, O +0.0023. That splits what two elements cause together equally between them, and would add up to the first part if second order were exact.", "Orbital moments are means over a site's atoms, projected on orthogonalised (Löwdin) atomic orbitals, in second variation, and positive where parallel to the atom's spin.", "The anisotropy field 2|K|/M would be 0.278 T and the hardness 0.67, but no field, magnetic hardness or energy product is given as a value, since K's sign isn't settled.", "The dipolar part is summed over the spin density of the run without spin–orbit coupling. It leaves out each atom's field on itself, taking an atom to be all the points that lie nearest to it. With touching spheres as the atoms, it would be −0.0023 meV per magnetic atom, in place of −0.0057.", "In its projected form, r²SCAN sees the spin density only along the direction that is being tested, so a tilt of the spins away from that direction has no exchange field.", "The finest k-mesh has 800 points, with a smearing of 0.05 eV. The directions are compared by their free energies at that smearing. The PAW data and the cutoff, of 594 eV, are the defaults of the DFT code.", "The remaining notes are on the crystal's structure and ground state.", "The magnetic order is undecided, since the lowest states are too close to rank with confidence.", "The gap depends on the order: in r²SCAN+U and on the same k-points, another state, with opposed spins and no net moment, has a gap that is 0.25 eV wider."]}, "run_times": {"this_property": ["r²SCAN single point (11 atoms, 100 k-points, spin-polarised): 45 s on 4 vCPUs (Intel Xeon).", "NumPy and SciPy, dipolar sum over the spin density: 11 s on 4 vCPUs (Intel Xeon).", "r²SCAN single point with force-theorem magnetic anisotropy, continued from the converged state (11 atoms, 100 k-points, 800-point k-mesh for the non-self-consistent bands, spin-polarised): 4.1 min on 4 vCPUs (Intel Xeon).", "Together these used 20 vCPU-minutes."]}}